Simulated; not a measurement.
{"material": "SrSnO₃/CaZr₀.₂₅Sn₀.₇₅O₃ on SrSnO₃(001)", "family": "junctions of perovskite oxides", "design": {"substrate": "SrSnO3", "face": "001", "first": "SrSnO3", "second": "CaZr0.25Sn0.75O3"}, "junction": "SrSnO₃/CaZr₀.₂₅Sn₀.₇₅O₃ on SrSnO₃(001)", "structure": "perovskite", "substrate": "SrSnO₃", "face": "(001)", "method": {"program": "dft", "version": "0.2.0 for most permittivities and relaxations of superlattices", "settings": "PAW at 520 eV. Each layer is relaxed in r²SCAN as a strained bulk crystal. Its band edges are those of a dielectric-dependent hybrid, which is PBE0 with its share of exact exchange set once to the inverse of the layer's electronic permittivity in r²SCAN. r²SCAN adds the shifts from a finer k-mesh and from spin–orbit coupling. The potentials at the atoms of an r²SCAN superlattice line up the two layers, whose middles are held while the interfaces relax, and the barriers are the mean of its two interfaces'."}, "check_against_measurements": {"summary": "The barrier for holes was compared with five measured junctions (Schafranek et al., 2011; Treske et al., 2015; Baniecki et al., 2017; Kim et al., 2019; Hoffmann et al., 2026), which are too few for a verdict. Two of the five are photoemission values that their authors think 0.3 and 0.4 eV too small, and two more junctions were left out since laboratories disagree. Its mean error was 0.58 eV in a value, more than the measured values' mean size of 0.34 eV, and 0.43 eV in a change between two junctions, which beats predicting no change (0.73 eV) only through one of the five. Two barriers calculated as 1.1 eV were measured as 0.16 and 0.30 eV, and one calculated as −0.54 eV as 0.15 eV. HSE06, which hadn't been chosen beforehand, did better on the same five, with 0.37 eV in a value and 0.16 eV in a change. The barrier for electrons did worse than predicting no change, with a mean error of 1.2 eV on six junctions, whose values were derived from valence offsets and gaps, or from tunnelling fits that their authors call underestimates (Kim et al., 2017 and 2019; Cho et al., 2021). Alloys and the gaps are unchecked.", "properties": {"barrier for holes": {"bar": "missed, with too few cases, an error in a change of 0.43 eV, against a bar of 0.35 and 0.73 for predicting no change, and an error in a value of 0.58 eV, against a bar of 0.17", "least_change_taken_as_resolved": "0.75 eV"}}, "failed": {"barrier for electrons": "an error in a change of 0.83 eV, against a bar of 0.13 and 0.27 for predicting no change"}}, "warnings": "An alloy is one small ordered cell, the interfaces are undoped, and the atoms don't vibrate. Whether a layer could be grown, or would relax its strain, separate or take another structure, is untested. Each bulk layer keeps a centre of inversion, so a ferroelectric is calculated unpolarised. The superlattice's free planes can polarise. In five junctions with a titanate, barring their moves in the plane changed the r²SCAN line-up by up to 0.05 eV. Relaxed in the DFT code's r²SCAN, eleven alloys' lattice constants lay from 0.1% below to 0.8% above the interpolated ones, so an alloy's strains can be out by that much. Two B cations in equal amounts are in rock-salt order, whose gap may be far from a random alloy's. The layers share an AO plane at one interface and a BO₂ plane at the other, and the barriers are the mean of the two. Those planes leave no charge even where the cations' valences differ, so any electron gas is left out.", "definitions": "The barrier for electrons is the second layer's conduction edge less the first's, and that for holes is the first's valence edge less the second's. Of the four methods, the last is the result, and the only one that the check against measurements speaks of. The substrate only sets the lattice in the plane. Strain is positive under tension, against a lattice that in an alloy is interpolated linearly between calculated ones.", "barriers_from_the_first_layer_into_the_second_eV": {"r²SCAN": {"electrons": 0.995, "holes": 0.132}, "HSE06": {"electrons": 1.083, "holes": 0.096}, "dielectric-dependent hybrid": {"electrons": 1.09, "holes": 0.08}, "that hybrid with spin–orbit coupling": {"electrons": 1.089, "holes": 0.08}}, "calculated_alignment": "between straddling and staggered, as one barrier is under 0.1 eV", "layers": [{"material": "SrSnO₃", "is_an_ordered_model_of_an_alloy": false, "strains_along_the_cell_vectors_in_the_plane_percent": [0.0, 0.0], "principal_strains_in_the_plane_percent": [0.0, 0.0], "strain_along_the_growth_percent": -0.06, "mean_bonds_A": {"Sn–O": 2.06}, "mean_B_O_B_angles_degrees": {"in the plane": 158.3, "across the plane": 158.1}, "electronic_permittivity_r2scan": 3.98, "share_of_exact_exchange": 0.251, "orbitals_of_the_edges_r2scan": {"valence": {"O 2p": 0.992, "Sr 4p": 0.006}, "conduction": {"O 2s": 0.236, "O 2p": 0.208, "Sn 5s": 0.456, "Sr 4s": 0.007, "Sr 5s": 0.092}}, "gap_eV": {"r²SCAN": 2.631, "HSE06": 3.542, "dielectric-dependent hybrid": 4.276, "that hybrid with spin–orbit coupling": 4.281}, "structure_before_relaxing_A": {"symbols": ["O", "O", "O", "O", "O", "O", "O", "O", "O", "O", "O", "O", "Sn", "Sn", "Sn", "Sn", "Sr", "Sr", "Sr", "Sr"], "cell": [[5.723, 0.0, 0.0], [0.0, 5.723, 0.0], [0.0, 0.0, 8.094]], "positions": [[1.287675, 1.573825, -0.202339], [4.149175, 1.287675, 0.202339], [1.573825, 4.435325, -0.202339], [4.435325, 4.149175, 0.202339], [0.286166, 0.0, 2.0235], [2.575334, 2.8615, 2.0235], [1.287675, 1.573825, 4.249339], [4.149175, 1.287675, 3.844661], [1.573825, 4.435325, 4.249339], [4.435325, 4.149175, 3.844661], [-0.286166, 0.0, 6.0705], [3.147666, 2.8615, 6.0705], [0.0, 0.0, 0.0], [2.8615, 2.8615, 0.0], [0.0, 0.0, 4.047], [2.8615, 2.8615, 4.047], [2.8615, 0.0, 2.0235], [0.0, 2.8615, 2.0235], [2.8615, 0.0, 6.0705], [0.0, 2.8615, 6.0705]]}, "structure_after_relaxing_A": {"symbols": ["O", "O", "O", "O", "O", "O", "O", "O", "O", "O", "O", "O", "Sn", "Sn", "Sn", "Sn", "Sr", "Sr", "Sr", "Sr"], "cell": [[5.723, 0.0, 0.0], [0.0, 5.723, 0.0], [0.0, 0.0, 8.089537]], "positions": [[1.243903, 1.615774, 7.803698], [4.105403, 1.245726, 0.285839], [1.617597, 4.477274, 7.803698], [4.479097, 4.107226, 0.285839], [0.38416, 0.076092, 2.022384], [2.47734, 2.937592, 2.022384], [1.243903, 1.615774, 4.330608], [4.105403, 1.245726, 3.758929], [1.617597, 4.477274, 4.330608], [4.479097, 4.107226, 3.758929], [5.33884, -0.076092, 6.067153], [3.24566, 2.785408, 6.067153], [0.0, 0.0, -0.0], [2.8615, 2.8615, -0.0], [-0.0, 0.0, 4.044769], [2.8615, 2.8615, 4.044769], [2.892675, -0.151391, 2.022384], [-0.031175, 2.710109, 2.022384], [2.830325, 0.151391, 6.067153], [0.031175, 3.012891, 6.067153]]}}, {"material": "CaZr₀.₂₅Sn₀.₇₅O₃", "is_an_ordered_model_of_an_alloy": true, "strains_along_the_cell_vectors_in_the_plane_percent": [1.98, 1.98], "principal_strains_in_the_plane_percent": [1.98, 1.98], "strain_along_the_growth_percent": -1.24, "mean_bonds_A": {"Zr–O": 2.101, "Sn–O": 2.082}, "mean_B_O_B_angles_degrees": {"in the plane": 148.9, "across the plane": 144.2}, "electronic_permittivity_r2scan": 4.02, "share_of_exact_exchange": 0.249, "orbitals_of_the_edges_r2scan": {"valence": {"O 2p": 0.992}, "conduction": {"O 2s": 0.228, "O 2p": 0.221, "Zr 5s": 0.029, "Zr 4d": 0.005, "Sn 5s": 0.363, "Ca 3s": 0.006, "Ca 4s": 0.143}}, "gap_eV": {"r²SCAN": 3.757, "HSE06": 4.722, "dielectric-dependent hybrid": 5.446, "that hybrid with spin–orbit coupling": 5.45}, "structure_before_relaxing_A": {"symbols": ["O", "O", "O", "O", "O", "O", "O", "O", "O", "O", "O", "O", "Zr", "Sn", "Sn", "Sn", "Ca", "Ca", "Ca", "Ca"], "cell": [[5.723, 0.0, 0.0], [0.0, 5.723, 0.0], [0.0, 0.0, 7.844274]], "positions": [[1.287675, 1.573825, -0.196096], [4.149175, 1.287675, 0.196096], [1.573825, 4.435325, -0.196096], [4.435325, 4.149175, 0.196096], [0.286166, 0.0, 1.961068], [2.575334, 2.8615, 1.961068], [1.287675, 1.573825, 4.118233], [4.149175, 1.287675, 3.726041], [1.573825, 4.435325, 4.118233], [4.435325, 4.149175, 3.726041], [-0.286166, 0.0, 5.883205], [3.147666, 2.8615, 5.883205], [0.0, 0.0, 0.0], [2.8615, 2.8615, 0.0], [0.0, 0.0, 3.922137], [2.8615, 2.8615, 3.922137], [2.8615, 0.0, 1.961068], [0.0, 2.8615, 1.961068], [2.8615, 0.0, 5.883205], [0.0, 2.8615, 5.883205]]}, "structure_after_relaxing_A": {"symbols": ["O", "O", "O", "O", "O", "O", "O", "O", "O", "O", "O", "O", "Zr", "Sn", "Sn", "Sn", "Ca", "Ca", "Ca", "Ca"], "cell": [[5.723, 0.0, 0.0], [0.0, 5.723, 0.0], [-0.0095, 0.038705, 7.838716]], "positions": [[1.161983, 1.745174, 7.431723], [4.005622, 1.168303, 0.397656], [1.707878, 4.593402, 7.44106], [4.551517, 4.016531, 0.406993], [0.577148, 0.225467, 1.985618], [2.251406, 3.098661, 1.965882], [1.161595, 1.711231, 4.349013], [4.019386, 1.193634, 3.487894], [1.694114, 4.568072, 4.350822], [4.551905, 4.050475, 3.489703], [5.136352, -0.186761, 5.853098], [3.462094, 2.663044, 5.872834], [-0.0, -0.0, -0.0], [2.8615, 2.8615, 0.0], [-0.00475, 0.019353, 3.919358], [2.85675, 2.880853, 3.919358], [2.91102, -0.262912, 1.969633], [-0.070961, 2.609537, 1.981886], [2.80248, 0.301618, 5.869083], [0.061461, 3.152168, 5.85683]]}}], "superlattice": {"thicknesses_A": {"CaZr₀.₂₅Sn₀.₇₅O₃": 21.6, "SrSnO₃": 26.3}, "atoms_held": [1, 3, 6, 8, 11, 14, 17, 20, 23, 26, 29, 31, 34, 36, 39, 42, 45, 48, 51, 53, 56, 59, 63, 66, 70, 73, 76, 79, 82, 85, 89, 92, 95, 98, 102, 105, 108, 111, 115, 118], "structure_before_relaxing_A": {"symbols": ["O", "O", "O", "O", "O", "O", "O", "O", "O", "O", "O", "O", "O", "O", "O", "O", "O", "O", "O", "O", "O", "O", "O", "O", "O", "O", "O", "O", "O", "O", "O", "O", "O", "Zr", "Zr", "Zr", "Sn", "Sn", "Sn", "Sn", "Sn", "Sn", "Sn", "Sn", "Ca", "Ca", "Ca", "Ca", "Ca", "Ca", "Ca", "Ca", "Ca", "Ca", "Ca", "O", "O", "O", "O", "O", "O", "O", "O", "O", "O", "O", "O", "O", "O", "O", "O", "O", "O", "O", "O", "O", "O", "O", "O", "O", "O", "O", "O", "O", "O", "O", "O", "O", "O", "O", "O", "O", "O", "O", "Sn", "Sn", "Sn", "Sn", "Sn", "Sn", "Sn", "Sn", "Sn", "Sn", "Sn", "Sn", "Sn", "Sr", "Sr", "Sr", "Sr", "Sr", "Sr", "Sr", "Sr", "Sr", "Sr", "Sr", "Sr", "Sr"], "cell": [[5.723, 0.0, 0.0], [0.0, 5.723, 0.0], [-0.026125, 0.106439, 47.847464]], "positions": [[1.145358, 1.812908, 47.440471], [1.161983, 1.745174, 7.431723], [1.152483, 1.783879, 15.270439], [3.996122, 1.207008, 8.236372], [3.986622, 1.245713, 16.075088], [1.691253, 4.661136, 47.449808], [1.707878, 4.593402, 7.44106], [1.698378, 4.632107, 15.279776], [4.542017, 4.055236, 8.245709], [4.532517, 4.093941, 16.084425], [0.577148, 0.225467, 1.985618], [0.567648, 0.264172, 9.824334], [0.558148, 0.302877, 17.66305], [2.251406, 3.098661, 1.965882], [2.241906, 3.137366, 9.804598], [2.232406, 3.176071, 17.643314], [1.161595, 1.711231, 4.349013], [1.152095, 1.749936, 12.187729], [1.142595, 1.788641, 20.026445], [4.019386, 1.193634, 3.487894], [4.009886, 1.232339, 11.32661], [4.000386, 1.271044, 19.165326], [1.694114, 4.568072, 4.350822], [1.684614, 4.606777, 12.189538], [1.675114, 4.645482, 20.028254], [4.551905, 4.050475, 3.489703], [4.542405, 4.08918, 11.328419], [4.532905, 4.127885, 19.167135], [5.136352, 5.536239, 5.853098], [5.126852, 5.574944, 13.691814], [3.462094, 2.663044, 5.872834], [3.452594, 2.701749, 13.71155], [3.443094, 2.740454, 21.550266], [0.0, -0.0, 0.0], [5.7135, 0.038705, 7.838716], [5.704, 0.07741, 15.677432], [2.852, 2.900205, 7.838716], [2.8425, 2.93891, 15.677432], [5.71825, 0.019353, 3.919358], [5.70875, 0.058058, 11.758074], [5.69925, 0.096763, 19.59679], [2.85675, 2.880853, 3.919358], [2.84725, 2.919558, 11.758074], [2.83775, 2.958263, 19.59679], [2.91102, 5.460088, 1.969633], [2.90152, 5.498793, 9.808349], [2.89202, 5.537498, 17.647065], [5.652039, 2.609537, 1.981886], [5.642539, 2.648242, 9.820602], [5.633039, 2.686947, 17.659318], [2.80248, 0.301618, 5.869083], [2.79298, 0.340323, 13.707799], [0.061461, 3.152168, 5.85683], [0.051961, 3.190873, 13.695546], [0.042461, 3.229578, 21.534262], [1.217778, 1.722213, 23.293014], [1.217778, 1.722213, 31.382551], [1.217778, 1.722213, 39.472088], [4.079278, 1.352165, 23.864692], [4.079278, 1.352165, 31.954229], [4.079278, 1.352165, 40.043766], [4.105403, 1.245726, 0.285839], [1.591472, 4.583713, 23.293014], [1.591472, 4.583713, 31.382551], [1.591472, 4.583713, 39.472088], [4.452972, 4.213665, 23.864692], [4.452972, 4.213665, 31.954229], [4.452972, 4.213665, 40.043766], [4.479097, 4.107226, 0.285839], [0.358035, 0.182531, 25.601237], [0.358035, 0.182531, 33.690774], [0.358035, 0.182531, 41.780311], [2.451215, 3.044031, 25.601237], [2.451215, 3.044031, 33.690774], [2.451215, 3.044031, 41.780311], [1.217778, 1.722213, 27.909461], [1.217778, 1.722213, 35.998998], [1.217778, 1.722213, 44.088535], [4.079278, 1.352165, 27.337782], [4.079278, 1.352165, 35.427319], [4.079278, 1.352165, 43.516856], [1.591472, 4.583713, 27.909461], [1.591472, 4.583713, 35.998998], [1.591472, 4.583713, 44.088535], [4.452972, 4.213665, 27.337782], [4.452972, 4.213665, 35.427319], [4.452972, 4.213665, 43.516856], [5.312715, 5.753347, 21.556469], [5.312715, 5.753347, 29.646006], [5.312715, 5.753347, 37.735543], [5.312715, 5.753347, 45.82508], [3.219535, 2.891847, 29.646006], [3.219535, 2.891847, 37.735543], [3.219535, 2.891847, 45.82508], [5.696875, 0.106439, 23.578853], [5.696875, 0.106439, 31.66839], [5.696875, 0.106439, 39.757927], [2.835375, 2.967939, 23.578853], [2.835375, 2.967939, 31.66839], [2.835375, 2.967939, 39.757927], [2.8615, 2.8615, -0.0], [5.696875, 0.106439, 27.623622], [5.696875, 0.106439, 35.713159], [5.696875, 0.106439, 43.802696], [2.835375, 2.967939, 27.623622], [2.835375, 2.967939, 35.713159], [2.835375, 2.967939, 43.802696], [2.86655, 5.678048, 25.601237], [2.86655, 5.678048, 33.690774], [2.86655, 5.678048, 41.780311], [5.6657, 2.816548, 25.601237], [5.6657, 2.816548, 33.690774], [5.6657, 2.816548, 41.780311], [2.8042, 0.25783, 21.556469], [2.8042, 0.25783, 29.646006], [2.8042, 0.25783, 37.735543], [2.8042, 0.25783, 45.82508], [0.00505, 3.11933, 29.646006], [0.00505, 3.11933, 37.735543], [0.00505, 3.11933, 45.82508]]}, "structure_after_relaxing_A": {"symbols": ["O", "O", "O", "O", "O", "O", "O", "O", "O", "O", "O", "O", "O", "O", "O", "O", "O", "O", "O", "O", "O", "O", "O", "O", "O", "O", "O", "O", "O", "O", "O", "O", "O", "Zr", "Zr", "Zr", "Sn", "Sn", "Sn", "Sn", "Sn", "Sn", "Sn", "Sn", "Ca", "Ca", "Ca", "Ca", "Ca", "Ca", "Ca", "Ca", "Ca", "Ca", "Ca", "O", "O", "O", "O", "O", "O", "O", "O", "O", "O", "O", "O", "O", "O", "O", "O", "O", "O", "O", "O", "O", "O", "O", "O", "O", "O", "O", "O", "O", "O", "O", "O", "O", "O", "O", "O", "O", "O", "O", "Sn", "Sn", "Sn", "Sn", "Sn", "Sn", "Sn", "Sn", "Sn", "Sn", "Sn", "Sn", "Sn", "Sr", "Sr", "Sr", "Sr", "Sr", "Sr", "Sr", "Sr", "Sr", "Sr", "Sr", "Sr", "Sr"], "cell": [[5.723, 0.0, 0.0], [0.0, 5.723, 0.0], [-0.026125, 0.106439, 47.847464]], "positions": [[1.17609, 1.784714, 47.521827], [1.161983, 1.745174, 7.431723], [1.154985, 1.781454, 15.260335], [3.996122, 1.207008, 8.236372], [3.984256, 1.24524, 16.078965], [1.653877, 4.629597, 47.531332], [1.707878, 4.593402, 7.44106], [1.70046, 4.635358, 15.289344], [4.542017, 4.055236, 8.245709], [4.532672, 4.096039, 16.094075], [0.568957, 0.224105, 1.996054], [0.567648, 0.264172, 9.824334], [0.546501, 0.319393, 17.667748], [2.261103, 3.094534, 1.986428], [2.241906, 3.137366, 9.804598], [2.234721, 3.157682, 17.636056], [1.164958, 1.708324, 4.358593], [1.152095, 1.749936, 12.187729], [1.111153, 1.810525, 20.028381], [4.021396, 1.196266, 3.48276], [4.009886, 1.232339, 11.32661], [3.993365, 1.281162, 19.204949], [1.693205, 4.568424, 4.35935], [1.684614, 4.606777, 12.189538], [1.612887, 4.602233, 19.967619], [4.553264, 4.052664, 3.481938], [4.542405, 4.08918, 11.328419], [4.481746, 4.171356, 19.188192], [5.130325, 5.534001, 5.855759], [5.126852, 5.574944, 13.691814], [3.468229, 2.662553, 5.876263], [3.452594, 2.701749, 13.71155], [3.387657, 2.868611, 21.577352], [0.017585, -0.006768, 0.007328], [5.7135, 0.038705, 7.838716], [5.702966, 0.085489, 15.680297], [2.852, 2.900205, 7.838716], [2.842847, 2.93786, 15.675773], [5.716024, 0.021362, 3.925758], [5.70875, 0.058058, 11.758074], [5.698521, 0.104553, 19.605997], [2.860528, 2.88316, 3.928242], [2.84725, 2.919558, 11.758074], [2.811304, 2.954483, 19.597023], [2.903397, 5.468385, 1.966238], [2.90152, 5.498793, 9.808349], [2.887945, 5.532472, 17.643427], [5.655328, 2.613084, 1.970383], [5.642539, 2.648242, 9.820602], [5.62793, 2.709233, 17.690677], [2.799123, 0.302924, 5.871987], [2.79298, 0.340323, 13.707799], [0.066081, 3.153627, 5.858871], [0.051961, 3.190873, 13.695546], [0.032399, 3.226823, 21.610927], [1.162193, 1.775024, 23.220256], [1.217778, 1.722213, 31.382551], [1.219481, 1.722175, 39.468517], [4.043414, 1.32775, 23.89265], [4.079278, 1.352165, 31.954229], [4.081816, 1.355225, 40.040251], [4.031753, 1.200076, 0.359956], [1.581605, 4.579142, 23.27646], [1.591472, 4.583713, 31.382551], [1.590334, 4.58344, 39.467169], [4.455631, 4.21052, 23.90725], [4.452972, 4.213665, 31.954229], [4.452121, 4.216981, 40.03938], [4.517238, 4.043261, 0.360824], [0.375414, 0.2048, 25.594455], [0.358035, 0.182531, 33.690774], [0.364863, 0.183486, 41.77202], [2.438711, 3.032916, 25.595849], [2.451215, 3.044031, 33.690774], [2.447889, 3.048975, 41.775813], [1.222746, 1.716997, 27.92006], [1.217778, 1.722213, 35.998998], [1.231717, 1.716182, 44.080192], [4.083479, 1.351418, 27.340789], [4.079278, 1.352165, 35.427319], [4.088766, 1.364746, 43.493871], [1.592179, 4.580868, 27.904035], [1.591472, 4.583713, 35.998998], [1.588624, 4.580143, 44.086557], [4.452669, 4.21531, 27.332256], [4.452972, 4.213665, 35.427319], [4.449819, 4.220775, 43.495224], [5.247188, 5.614048, 21.585723], [5.313984, 5.749611, 29.644721], [5.312715, 5.753347, 37.735543], [5.3173, 5.75983, 45.802983], [3.220308, 2.894556, 29.644316], [3.219535, 2.891847, 37.735543], [3.250852, 2.882891, 45.825508], [5.683749, 0.11771, 23.57874], [5.696875, 0.106439, 31.66839], [5.697748, 0.107626, 39.753453], [2.841836, 2.971094, 23.56945], [2.835375, 2.967939, 31.66839], [2.835478, 2.969511, 39.756424], [2.845515, 2.855833, 0.017318], [5.700519, 0.106747, 27.621248], [5.696875, 0.106439, 35.713159], [5.695193, 0.109342, 43.786848], [2.835149, 2.96268, 27.619933], [2.835375, 2.967939, 35.713159], [2.84302, 2.972865, 43.799123], [2.871914, 5.659163, 25.620464], [2.86655, 5.678048, 33.690774], [2.867624, 5.681021, 41.771528], [5.663997, 2.814764, 25.597691], [5.6657, 2.816548, 33.690774], [5.667968, 2.819258, 41.768282], [2.795938, 0.293675, 21.602926], [2.805285, 0.255672, 29.646681], [2.8042, 0.25783, 37.735543], [2.806515, 0.280556, 45.795545], [0.005035, 3.118836, 29.646009], [0.00505, 3.11933, 37.735543], [0.014676, 3.127799, 45.784168]]}}, "run_times": ["r²SCAN relaxation of a strained layer in the DFT code, 4 runs (20 atoms): 24 to 75 s each on 16 vCPUs (AMD EPYC, Intel Xeon).", "r²SCAN bands and permittivity of a strained layer in the DFT code, 2 runs (20 atoms): 63 to 169 s each on 16 vCPUs (AMD EPYC, Intel Xeon).", "r²SCAN, HSE06, dielectric-dependent hybrid and spin–orbit levels of a strained layer in the DFT code, 2 runs (20 atoms): 184 to 257 s each on 16 vCPUs (Intel Xeon).", "r²SCAN relaxation of the superlattice (120 atoms): 235 s on 16 vCPUs (Intel Xeon)."]}